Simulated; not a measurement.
{"formula": "Hf2In5", "space_group": "P4/mbm", "property": "electric field gradients and quadrupole couplings", "method": {"name": "r²SCAN", "program": "dft", "known_error": "In our tests on 74 crystals, 83 quadrupole couplings of various elements lay typically 10% from the measured ones, and within 25% four times in five, though small ones can be far off."}, "notes": ["The gradients are for atoms at rest. Vzz is the tensor's principal value of largest size. A coupling is the size of eQVzz/h, for the isotope's tabulated quadrupole moment Q (Stone, IAEA, INDC(NDS)-0833, 2021). A site's number counts its element's sites in the structure's order.", "Spin–orbit coupling is left out, which can move the gradients at and beside Hf and In. In our tests it moved some heavy elements' by next to nothing, and Bi's in Bi₂Se₃ by over half."], "caution": "Some of these results are doubtful; see the notes after them.", "values": {"sites": {"Hf": {"Vzz_1e21_V_per_m2": -16.8, "asymmetry": 0.51, "isotope": "177Hf", "quadrupole_coupling_size_MHz": 1366, "highest_NQR_line_MHz": 285}, "In1": {"Vzz_1e21_V_per_m2": 17.3, "asymmetry": 0.87, "Vzz_axis": "at right angles to c", "isotope": "115In", "quadrupole_coupling_size_MHz": 324, "highest_NQR_line_MHz": 50.5}, "In2": {"Vzz_1e21_V_per_m2": 17.3, "asymmetry": 0.87, "Vzz_axis": "at right angles to c", "isotope": "115In", "quadrupole_coupling_size_MHz": 323, "highest_NQR_line_MHz": 50.4}}}, "structure": {"cell": {"a": 10.319, "c": 3.056}, "sites": [["Hf", "4g", 0.18, 0.68, 0], ["In", "2c", 0, 0.5, 0.5], ["In", "8j", 0.0618, 0.2088, 0.5]], "relaxed_in": "r²SCAN", "starting_structure": "a calculated one from the Materials Project"}, "ground_state": {"method": "r²SCAN", "program": "dft", "energy_above_hull_meV_per_atom": 0, "magnetic_order": "none"}, "notes_on_the_results": {"notes": ["By Löwdin's projections, In1's p orbital along the axis of Vzz holds 0.56 electrons, and the two across it 0.78 each on average; In2's p orbital along the axis of Vzz holds 0.55 electrons, and the two across it 0.78 each on average. These counts move charge from anions to cations, so they compare only between sites with like neighbours, and to about 0.03 electron. In our tests such counts followed large changes of a gradient, but not always those of about 10%.", "At Hf, a coarser mesh of k-points may change the gradient by up to a quarter, or by 0.04 × 10²¹ V/m² where it is small.", "Where the asymmetry is near 1, Vzz's sign and axis say little."]}, "run_times": {"this_property": ["r²SCAN single point with electric field gradients (14 atoms, 600 k-points): 15 s on 16 vCPUs (AMD EPYC).", "r²SCAN single point with electric field gradients (14 atoms, 288 k-points): 36 s on 4 vCPUs (AMD EPYC).", "r²SCAN single point (14 atoms, 288 k-points): 57 s on 4 vCPUs (AMD EPYC).", "Together these used 10 vCPU-minutes."]}}